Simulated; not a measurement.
{"formula": "LiGaO2", "space_group": "Pna2_1", "property": "refractive index and optical absorption", "method": {"name": "r²SCAN by independent particles, moved to HSE06's gap, without excitons, local fields, phonons or spin–orbit coupling", "program": "our DFT code", "known_error": "In our tests on 54 crystals with direct gaps over 1.2 eV, it missed the refractive index measured below the gap by 3% on average, while Abbe numbers were about a quarter too high, and absorption near the edge was often only half the measured."}, "notes": ["The remaining notes are on the crystal's structure and ground state.", "The gap in r²SCAN is typically 20 to 30% too narrow, by our tests."], "caution": "The crystal's structure or ground state is in some doubt; see the notes after the results.", "structure": {"cell": {"a": 5.395, "b": 6.351, "c": 5.008}, "sites": [["Li", "4a", 0.0821, 0.1244, 0], ["Ga", "4a", 0.0827, 0.6261, -0.0043], ["O", "4a", 0.0699, 0.6133, 0.6259], ["O", "4a", 0.0912, 0.1375, 0.6052]], "relaxed_in": "r²SCAN", "starting_structure": "a measured one from the Crystallography Open Database"}, "values": {"refractive_index_at_long_wavelengths": 1.72, "electronic_permittivity": 2.96, "refractive_index_at_589_nm": 1.74, "refractive_index_at_589_nm_by_polarisation": {"along a": 1.75, "along b": 1.73, "along c": 1.75}, "birefringence_at_long_wavelengths": 0.011, "birefringence_at_589_nm": 0.012, "abbe_number": 45, "onset_of_direct_absorption_at_1_per_μm_eV": 5.13, "onset_above_band_gap_eV": 0.04, "onset_of_direct_absorption_at_10_per_μm_eV": 5.56, "direct_absorption_at_589_nm_per_μm": 0, "efficiency_of_an_ideal_solar_cell_0.5_μm_thick_by_direct_absorption_percent": 0.0}, "measured": ["The measured optical gap is 5.6 eV, at an unstated temperature, on a sample made by ion exchange, taken here to be of the form with space group Pna2_1 (Omata et al., Meeting Abstracts (Electrochemical Society), 2016).", "The measured optical gap is 5.93 eV, for light polarised along c, the lowest exciton, at an unstated temperature, by photoluminescence excitation, taken here to be of the form with space group Pna2_1 (quoted by Dadkhah et al., arXiv:2302.03150, 2023). In this crystal's measurements the axes have been renamed where needed, so that they should be the calculated cell's. The papers may name them otherwise.", "The measured electronic permittivity is 3.03, along a, by spectroscopic ellipsometry (quoted by Dadkhah et al., arXiv:2302.03150, 2023). In this crystal's measurements the axes have been renamed where needed, so that they should be the calculated cell's. The papers may name them otherwise.", "The measured electronic permittivity is 2.93, along b, by spectroscopic ellipsometry (quoted by Dadkhah et al., arXiv:2302.03150, 2023). In this crystal's measurements the axes have been renamed where needed, so that they should be the calculated cell's. The papers may name them otherwise.", "The measured electronic permittivity is 3.02, along c, by spectroscopic ellipsometry (quoted by Dadkhah et al., arXiv:2302.03150, 2023). In this crystal's measurements the axes have been renamed where needed, so that they should be the calculated cell's. The papers may name them otherwise.", "A measured optical gap includes the effect of vibrations, which usually narrow it, by as much as 1 eV in the widest gaps. The exciton's binding lowers it too, and only some calculations include that. It can lie above a calculated one where the gap is indirect or forbidden, or where it is read from a Tauc plot, which depends on the kind of transition that is assumed.", "Measured: electronic permittivity 2.99 (along a, spectroscopic ellipsometry).", "Measured: electronic permittivity 3.017 (along c, ellipsometry).", "Measured: refractive index 1.6955 (single crystal, at 2600 nm, least principal value).", "Measured: refractive index 1.7835 (single crystal, at 470 nm, middle principal value).", "Measured: refractive index 1.7534 (single crystal, at 470 nm, least principal value).", "Measured: refractive index 1.7131 (at 1064 nm, least principal value).", "Measured: refractive index 1.7477 (single crystal, at 500 nm, least principal value).", "Measured: refractive index 1.7768 (single crystal, at 500 nm, middle principal value)."], "ground_state": {"method": "r²SCAN", "program": "our DFT code", "energy_above_hull_meV_per_atom": 0, "magnetic_order": "none"}, "notes_on_the_results": {"notes": ["Every transition is moved up by 1.12 eV, which makes the least direct gap 5.09 eV, as in HSE06. That is also its band gap.", "The transition across r²SCAN's least direct gap, at Γ, is allowed: its Kane energy 2|p|²/m is 2.56 eV, as a mean over polarisations (0.00 along a, 0.00 along b and 7.7 along c). Another strong transition lies only 0.10 eV higher, and isn't counted.", "Some polarisation reaches 1 per μm at 5.09 eV, and at 5.20 eV all of them do, a spread of 0.11 eV. By axis, it is first reached at 5.18 eV along a, 5.20 eV along b and 5.09 eV along c.", "Up to 12 eV, the mean ε₂, smoothed, has peaks of 2.3 at 8.3 eV and 3.0 at 11.0 eV.", "The onsets share the error of HSE06's gap. In our tests on crystals other than halides to which it gave 4 to 6 eV, HSE06 missed 14 measured band gaps by 0.4 eV on average, nearly always too narrow, and 28 edges of absorption by as much, either way.", "The remaining notes are on the crystal's structure and ground state.", "Only estimates put some other structures of this formula higher, so one may still be lower. They rest partly on a stored DFT result in ABINIT's r²SCAN, shifted by a fit to the scale of our DFT code's r²SCAN, and partly on a structure that a learned potential relaxed, and DFT didn't."]}, "run_times": {"this_property": ["Our DFT code, HSE06 single point with band energies (16 atoms, 36 k-points, bands at 4 k-points): 14 s on 16 vCPUs (AMD EPYC).", "Our DFT code, r²SCAN single point with independent-particle optics, 2 runs (16 atoms, 96 k-points): 17 s (1 k-point for the optics, 26 empty bands) and 4.2 min (41 empty bands) on 4 vCPUs (AMD EPYC).", "Together these used 22 vCPU-minutes."]}}